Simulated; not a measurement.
{"formula": "LiTeO2Cl", "space_group": "P2_1/m", "property": "orbital make-up of the electronic states", "method": {"name": "r²SCAN+rVV10, with Löwdin's projections of the states", "program": "our DFT code", "known_error": "In our tests on 61 crystals, our DFT code and VASP agreed within 0.05 eV on a centre and 1 point on a share nine times in ten, but another choice of orbitals often changes a share by 10 to 60% of itself, and typically moves a centre by 0.1 eV, or by 0.3 for an early metal's d and 0.7 for a metal's p."}, "notes": ["Our DFT code projects the states on free atoms' orbitals, made orthogonal by Löwdin's method, and our own script averages over energy, so counts and shares are approximate.", "A shell's centre is the mean energy of the middle 80% of its filled states, over all its element's atoms, and its marks are the means around their 10% and 90% points. Its count includes its share of the bonds, so a formally empty shell has one too.", "What a shell has below the lowest energy that is counted, as in the 2s bands of N, O and F, is left out, so its count can be short.", "Energies are from the valence-band top, and states are counted down to −12 eV, or −17 for Te 5s. A shell may have gaps between its marks, so its centre is a mean and needn't be a level. Weight in a distant band can pull a mark far out, and the centre too.", "The shares of the highest filled and the lowest empty state are means over any states that are degenerate with them. Those within 0.3 eV can differ, since a flatter band nearby can outweigh that state.", "The rest of the states lies in shells that aren't named, such as most elements' outer s, or in no orbital, as between the atoms. Most metals' empty p shells aren't projected on, so their neighbours' counts and shares take in part of that weight.", "These states are calculated without spin–orbit coupling, which would split Te 5p.", "The remaining notes are on the crystal's structure and ground state.", "The gap in r²SCAN+rVV10 is typically 20 to 30% too narrow, by our tests."], "structure": {"cell": {"a": 6.677, "b": 4.04, "c": 6.852, "beta": 113.24}, "sites": [["Li", "2e", 0.0629, 0.25, 0.3911], ["Te", "2e", 0.5674, 0.25, 0.3335], ["Cl", "2e", 0.7681, 0.25, 0.0515], ["O", "2e", 0.4281, 0.25, 0.5597], ["O", "2e", 0.8517, 0.25, 0.5278]], "relaxed_in": "r²SCAN+rVV10", "starting_structure": "a calculated one from the Alexandria database"}, "values": {"filled_shells": {"Te 5s": {"electrons_per_atom": 1.5, "centre_eV": -8.66, "lower_mark_eV": -11.1, "upper_mark_eV": -0.8}, "Te 5p": {"electrons_per_atom": 1.9, "centre_eV": -4.55, "lower_mark_eV": -7.0, "upper_mark_eV": -1.6}, "Cl 3p": {"electrons_per_atom": 5.6, "centre_eV": -1.28, "lower_mark_eV": -3.1, "upper_mark_eV": -0.5}, "O 2p": {"electrons_per_atom": 5.0, "centre_eV": -3.03, "lower_mark_eV": -6.8, "upper_mark_eV": -0.9}}, "shares_within_0.3_eV_of_the_valence_band_top_percent": {"Cl 3p": 49, "O 2p": 29, "Te 5s": 13, "Te 5p": 7, "the rest": 2}, "shares_within_0.3_eV_of_the_conduction_band_bottom_percent": {"Te 5p": 62, "O 2p": 16, "Cl 3p": 6, "the rest": 16}, "shares_of_the_highest_filled_state_percent": {"Cl 3p": 50, "O 2p": 31, "Te 5s": 11, "Te 5p": 6, "the rest": 1}, "shares_of_the_lowest_empty_state_percent": {"Te 5p": 64, "O 2p": 14, "Cl 3p": 4, "the rest": 18}}, "ground_state": {"method": "r²SCAN+rVV10", "program": "our DFT code", "energy_above_hull_meV_per_atom": 82, "magnetic_order": "none"}, "run_times": {"this_property": ["Our DFT code, r²SCAN+rVV10 single point with density of states (10 atoms, 96 k-points, 1,134-point k-mesh for the density of states): 29 s on 16 vCPUs (Intel Xeon)."]}}